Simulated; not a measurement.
{"formula": "NaCdVO4", "space_group": "Cmcm", "property": "refractive index and optical absorption", "method": {"name": "r²SCAN by independent particles, moved to HSE06's gap, without excitons, local fields, phonons or spin–orbit coupling", "program": "dft", "known_error": "In our tests on 54 crystals with direct gaps over 1.2 eV, it missed the refractive index measured below the gap by 3% on average, while Abbe numbers were about a quarter too high, and absorption near the edge was often only half the measured."}, "notes": ["The onsets share the error of HSE06's gap. In our tests on 35 oxides of early transition metals to which it gave over 4 eV, HSE06's gap was always wider than the measured one, mostly an edge of absorption, by 1.0 eV on average.", "Coordinates of k are in the reciprocal axes of the conventional cell.", "The remaining notes are on the crystal's structure and ground state.", "In a chromate or an alkali metal's vanadate, the gap in r²SCAN can be too wide, as four were by 15 to 23% in our tests."], "caution": "The crystal's structure or ground state is in some doubt; see the notes after the results.", "values": {"refractive_index_at_long_wavelengths": 1.94, "electronic_permittivity": 3.74, "refractive_index_at_589_nm": 1.98, "refractive_index_at_589_nm_by_polarisation": {"along a": 1.93, "along b": 2.0, "along c": 2.02}, "birefringence_at_long_wavelengths": 0.084, "birefringence_at_589_nm": 0.095, "abbe_number": 27, "onset_of_direct_absorption_at_1_per_μm_eV": 4.85, "onset_above_band_gap_eV": 0.49, "onset_of_direct_absorption_at_10_per_μm_eV": 5.15, "direct_absorption_at_589_nm_per_μm": 0, "efficiency_of_an_ideal_solar_cell_0.5_μm_thick_by_direct_absorption_percent": 0.0}, "structure": {"cell": {"a": 6.035, "b": 9.282, "c": 6.791}, "sites": [["Na", "4a", 0, 0, 0], ["Cd", "4c", 0, 0.3205, 0.25], ["V", "4c", 0, 0.6402, 0.25], ["O", "8f", 0, 0.2508, 0.5458], ["O", "8g", 0.2263, 0.5294, 0.25]], "relaxed_in": "r²SCAN", "starting_structure": "a calculated one from the Materials Project"}, "ground_state": {"method": "r²SCAN", "program": "dft", "energy_above_hull_meV_per_atom": 63, "magnetic_order": "none"}, "notes_on_the_results": {"notes": ["Every transition is moved up by 1.19 eV, which makes the least direct gap 4.53 eV, as in HSE06. The band gap in HSE06 is 4.36 eV, and without phonons nothing is absorbed between the two.", "The transition across r²SCAN's least direct gap, at the zone-boundary point k = (0, 1, 0), is forbidden or nearly so: its Kane energy 2|p|²/m is under 0.01 eV. The first transition at that point whose mean Kane energy is 1 eV or more lies 0.78 eV higher.", "Direct absorption that is under 1 per μm, but can still matter in a thick piece, begins at the least direct gap of 4.53 eV.", "Some polarisation reaches 1 per μm at 4.76 eV, and at 5.12 eV all of them do, a spread of 0.36 eV. By axis, it is first reached at 4.76 eV along a, 5.12 eV along b and 4.88 eV along c.", "Up to 12 eV, the mean ε₂, smoothed, has peaks of 4.9 at 5.9 eV, 5.4 at 7.3 eV, 6.4 at 8.1 eV and 6.5 at 8.7 eV.", "The remaining notes are on the crystal's structure and ground state.", "The crystal lies 63 meV per atom above another structure of this formula, one from the Materials Project in space group Cmcm too but with its atoms arranged differently."]}, "run_times": {"this_property": ["HSE06 single point with band energies (14 atoms, 36 k-points, bands at 4 k-points): 18 s on 16 vCPUs (AMD EPYC).", "r²SCAN single point with independent-particle optics, 2 runs (14 atoms, 96 k-points): 15 s (1 k-point for the optics, 33 empty bands) and 3.8 min (52 empty bands) on 4 vCPUs (AMD EPYC).", "Together these used 21 vCPU-minutes."]}}